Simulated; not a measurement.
{"formula": "NdScO3", "space_group": "Pnma", "property": "relaxed structure and ground state", "method": {"name": "LAK", "program": "VASP 6.6.1", "in_general": "The crystal is relaxed with density functional theory in VASP, a plane-wave PAW code, using LAK, a meta-GGA functional, with spin. DFT starts from a learned potential's guess (PET-MAD or PET-OMat) where that lies near the starting structure, and from the starting structure too where the guess goes far. A few collinear magnetic orders are tried wherever a moment survives, and the relaxation keeps the starting symmetry unless such an order lowers it. All this is at 0 K, for perfectly ordered crystals, without zero-point energy, spin–orbit coupling, a Hubbard U or long-range dispersion forces. VASP gives the energies, forces and stresses, and our own optimiser moves the atoms and the cell, with the stress corrected for the finite cutoff.", "caveats": ["Holding 4f in the core can leave false steps in formation energy against La and Lu, which keep it in the valence. We haven't measured them in LAK. A frozen 4f shell overstates the lanthanides' contraction. In our r²SCAN tests against measured cells, insulators' volumes were typically 2% too large with Pr or Nd and 1 to 2% too small with Dy to Tm, against 0.5% too large with Y, La or Lu.", "Our PAW files hold the 4f electrons of Nd in the core, as those of a trivalent ion, so its 4f moments and levels are left out unless a method treats that shell by name."]}, "notes": ["Nd is calculated as trivalent, with its 4f electrons held in the core, so their moment and levels are left out.", "Holding 4f in the core can leave false steps in formation energy against La and Lu, which keep it in the valence. We haven't measured them in LAK. A frozen 4f shell overstates the lanthanides' contraction. In our r²SCAN tests against measured cells, insulators' volumes were typically 2% too large with Pr or Nd and 1 to 2% too small with Dy to Tm, against 0.5% too large with Y, La or Lu."], "values": {"volume_Å3_per_atom": 13.28, "density_g_per_cm3": 5.93, "formation_energy_eV_per_atom": -3.791, "band_gap_eV": 5.01, "least_direct_gap_eV": 5.01, "magnetic_order_without_4f_moments": "none"}, "structure": {"cell": {"a": 5.838, "b": 8.092, "c": 5.622}, "sites": [["Nd", "4c", 0.054, 0.25, 0.4857], ["Sc", "4a", 0, 0, 0], ["O", "4c", 0.4598, 0.25, 0.6086], ["O", "8d", 0.1995, 0.5571, 0.6984]], "relaxed_in": "LAK", "starting_structure": "a measured one from the Crystallography Open Database", "before_relaxation": {"space_group": "Pnma", "cell": {"a": 5.777, "b": 8.007, "c": 5.581}, "sites": [["Nd", "4c", 0.0526, 0.25, 0.4872], ["Sc", "4a", 0, 0, 0], ["O", "4c", 0.4573, 0.25, 0.6056], ["O", "8d", 0.1961, 0.5573, 0.6983]]}}, "measured": ["Measured at an unlisted temperature: a = 5.777 Å, b = 8.007 Å and c = 5.581 Å (Liferovich and Mitchell, Journal of Solid State Chemistry 177, 2188, 2004; COD 1532827). The relaxed volume is 2.9% larger. In the measured cell, the relaxed fractional coordinates put every atom within 0.03 Å of its measured place."], "notes_on_the_results": {"notes": ["Relaxed NdScO₃: space group Pnma, 20 atoms in the primitive cell, 13.28 Å³ per atom, 5.93 g/cm³", "Neighbours: Nd has 8 O at 2.35 to 2.89 Å [1 more O at 3.39 Å]. Sc has 6 O (2 at 2.11 and 4 at 2.13 Å) [ScO₆ octahedron]. O1 has 2 Sc at 2.13 Å (144° apart) and 2 Nd at 2.35 and 2.47 Å. O2 has 2 Sc at 2.11 and 2.13 Å (146° apart) and 3 Nd (1 at 2.39, 1 at 2.67 and 1 at 2.89 Å). The shortest Nd–Sc distance is 3.30 Å and Nd–Nd 3.94 Å.", "Formation energy: −3.791 eV per atom, from double hcp Nd (space group P6_3/mmc, with weak antiferromagnetic 5d moments in LAK), hcp Sc (space group P6_3/mmc, ferromagnetic in LAK, unlike the real metal) and O₂ molecules.", "Magnetism: no moments survive from a start with parallel spins. Nd's 4f moment is left out, since its 4f electrons are held in the core.", "Band gap (LAK): 5.01 eV, direct, at Γ."]}, "run_times": {"this_calculation": ["The learned potential PET-OMat, first guess at the structure, which DFT may not use (20 atoms): 8 s on 4 vCPUs (AMD EPYC).", "VASP, LAK single point, 2 runs (20 atoms): 6.8 min (24 k-points, spin-polarised, light settings) and 8.0 min (72 k-points) on 4 vCPUs (AMD EPYC).", "The learned potential PET-OMat, finite-difference Hessian to precondition DFT's relaxation (20 atoms): 12 s on 4 vCPUs (AMD EPYC).", "VASP, LAK relaxation (20 atoms, 24 k-points, 4 steps): 3.9 min on 16 vCPUs (AMD EPYC).", "VASP, LAK single point with band energies (20 atoms, 36 k-points, bands at 76 k-points): 7.2 min on 16 vCPUs (Intel Xeon).", "Together these used 4.0 vCPU-hours."]}}